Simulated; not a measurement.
{"material": "LuRh2", "space_group": "Fd-3m (227)", "method": "Plane-wave PAW DFT in our DFT code, on a perfect, fully ordered crystal, which may really be disordered, or stable only at another pressure or temperature. The main method, r²SCAN, relaxed it at 0 K within its space group, and searched its primitive cell for a lower electronic or magnetic state. Its Fermi surface is in r²SCAN, PBEsol, LAK (the meta-GGA of Lebeda, Aschebrock and Kümmel), HSE06 and r²SCAN with spin–orbit coupling, all from that structure and any moments, with no further search. Spin–orbit coupling is left out unless it's named. The interpolated bands were cut into sheets at a row of energies, for a thermal mean at 295 K, and Chambers's formula was summed over the electrons' semiclassical orbits on them, without magnetic breakdown. Except in any section on phonons, the scattering isn't calculated. Every state is assumed to have either the same mean free path λ or the same relaxation time, whose size then cancels from the weak-field Hall coefficient. In r²SCAN, PBEsol, LAK, HSE06 and r²SCAN with spin–orbit coupling the sheets are the program's coarser ones, since the run with the usual ones failed. The Hall tensors for assumed scattering in r²SCAN, PBEsol, LAK, HSE06 and r²SCAN with spin–orbit coupling, at 295 K, and any bands' parts of them, come instead from further runs, in which our own code summed the weak-field limit of Chambers's formula over the sheets' triangles, with no orbits. Those sheets were cut at the usual accuracy, though in r²SCAN, PBEsol and r²SCAN with spin–orbit coupling without the program's optional refinement.", "definitions": "The Hall tensor R is that of E = (R B) × J, and is negative for electrons. Its mean is a third of its trace. The Hall density is 1/|eR|, from that mean, and counts the carriers only for a single round pocket. ρλ is the resistivity times an equal path, and its mean is that of the mean conductivity. The Hall mobility is the size of the mean R over the mean resistivity, so in an anisotropic metal it mixes directions. It's left out where the anisotropy is extreme, or puts it above the mobility for every choice of axes. The ballistic conductance is per area of the named plane. x lies along a, y in the plane of a and b, and z at right angles to both.", "tests": "Our tests, as shares of a Hall tensor's largest component (or of 0.5e-10 m³/C, if that is more), for assumed scattering: in the main method, finer meshes and sheets moved about 4,000 metals' tensors at 0 K by a median 0.3%, about one in 100 by over 10%, and the worst by 56%. Our own sum over the triangles stands in for the orbits where the usual sheets failed, where ρλ differs over tenfold between directions, or where the tensors at 0 and 295 K lie very far apart. In PBEsol, VASP with BoltzTraP2 repeated 131 cells of up to 8 atoms within a median 2.5% for equal paths and 5% for equal times, though a tenth were over about 20% off, and the worst 73%. The finer settings moved the mean transverse magnetoresistance at 100 T nm by a median 0.3% of itself and up to 20%, where it's over 0.001%. HSE06's k-mesh is twice as coarse as the others', and neither it nor the phonons' meshes were tested.", "lab_check": "Our Hall coefficients missed their lab check, which was fixed beforehand for equal paths. In 15 nonmagnetic compounds at room temperature, two of them silicides and none an aluminide, the main method's differed from the measured ones by a median 59%, with one sign wrong, and 5 of 14 elements' signs were wrong too. For equal times the compounds' differed by 57%, with no sign wrong. With the phonons' own scattering they differed by 39%, with no sign wrong, in the 14 that gave a value. Most of the measurements are of films or were read off figures, and three doubtful ones were left out. Other studies of three of our worst misses, which we looked for only afterwards, differ from those used by up to tenfold and lie nearer to ours, so these figures may overstate our errors up to twofold.", "series": ["Crystals in Fd-3m with 4 Rh and 2 X in the primitive cell: Hall coefficients", "Crystals in Fd-3m with 2 Lu and 4 X in the primitive cell: Hall coefficients"], "doubts": ["Some of these results are doubtful; see the notes after them."], "with_the_phonons'_scattering": "Its phonons weren't calculated, so its stability is unchecked too.", "Hall_coefficient_at_295_K_for_assumed_scattering_1e-10_m3_C": {"r²SCAN": {"equal_mean_free_paths": 1.66, "equal_relaxation_times": 0.471}, "PBEsol": {"equal_mean_free_paths": 1.82, "equal_relaxation_times": 0.809}, "LAK": {"equal_mean_free_paths": 1.51, "equal_relaxation_times": 0.13}, "HSE06": {"equal_mean_free_paths": 1.06, "equal_relaxation_times": -0.929}, "r²SCAN with spin–orbit coupling": {"equal_mean_free_paths": 1.29, "equal_relaxation_times": -0.011}}, "its_mean_for_equal_paths": {"sign": "All 5 methods with a value have it positive, though they share that assumption.", "range_across_methods_1e-10_m3_C": 0.76, "as_percent_of_their_mean_size": 52.0, "equal_times_give_the_opposite_sign_in": ["HSE06"]}, "from_that_mean": {"r²SCAN": {"sign": "as of holes", "Hall_density_1e22_per_cm3": 3.77, "Hall_density_per_atom": 0.64, "Hall_mobility_for_each_nm_of_path_cm2_V_s": 1.09}, "PBEsol": {"sign": "as of holes", "Hall_density_1e22_per_cm3": 3.42, "Hall_density_per_atom": 0.581, "Hall_mobility_for_each_nm_of_path_cm2_V_s": 1.17}, "LAK": {"sign": "as of holes", "Hall_density_1e22_per_cm3": 4.12, "Hall_density_per_atom": 0.701, "Hall_mobility_for_each_nm_of_path_cm2_V_s": 1.01}, "r²SCAN with spin–orbit coupling": {"sign": "as of holes", "Hall_density_1e22_per_cm3": 4.85, "Hall_density_per_atom": 0.824, "Hall_mobility_for_each_nm_of_path_cm2_V_s": 0.82}}, "by_band_in_r²SCAN_for_equal_paths": {"about": "The bands near the Fermi level, upwards in energy, but for those with next to no part. Two that a screw axis sticks together on a face of the zone count as one.", "bands": [{"percent_of_the_conductivity": 1.7, "part_of_the_mean_Hall_coefficient_1e-10_m3_C": 0.815}, {"percent_of_the_conductivity": 23.1, "part_of_the_mean_Hall_coefficient_1e-10_m3_C": 2.0}, {"percent_of_the_conductivity": 33.8, "part_of_the_mean_Hall_coefficient_1e-10_m3_C": 1.44}, {"percent_of_the_conductivity": 41.3, "part_of_the_mean_Hall_coefficient_1e-10_m3_C": -2.58}, {"percent_of_the_conductivity": 0.1, "part_of_the_mean_Hall_coefficient_1e-10_m3_C": -0.018}]}, "magnetoresistance": {"about": "The rise of the resistivity in a field, in % and to no finer than 0.001, for equal paths. It depends only on the field times the path. A mean is over fields and currents along x, y and z. These values have no lab check.", "transverse_mean": {"r²SCAN": {"100 T nm": 2.7, "1000 T nm": 63.0}, "PBEsol": {"100 T nm": 2.8, "1000 T nm": 64.0}, "LAK": {"100 T nm": 2.6, "1000 T nm": 62.0}, "HSE06": {"100 T nm": 2.7, "1000 T nm": 59.0}, "r²SCAN with spin–orbit coupling": {"100 T nm": 2.3, "1000 T nm": 59.0}}, "longitudinal_mean": {"r²SCAN": {"100 T nm": 0.87, "1000 T nm": 14.0}, "PBEsol": {"100 T nm": 0.85, "1000 T nm": 13.0}, "LAK": {"100 T nm": 0.86, "1000 T nm": 14.0}, "HSE06": {"100 T nm": 0.93, "1000 T nm": 14.0}, "r²SCAN with spin–orbit coupling": {"100 T nm": 0.7, "1000 T nm": 13.0}}}, "Fermi_surface": {"r²SCAN": {"rho_lambda_1e-16_ohm_m2": 15.2, "mean_speed_1e5_m_s": 4.58, "ballistic_conductance_1e15_S_m2": {"(001)": 0.492, "(110)": 0.493, "(111)": 0.479}}, "PBEsol": {"rho_lambda_1e-16_ohm_m2": 15.6, "mean_speed_1e5_m_s": 4.29, "ballistic_conductance_1e15_S_m2": {"(001)": 0.482, "(110)": 0.482, "(111)": 0.469}}, "LAK": {"rho_lambda_1e-16_ohm_m2": 14.9, "mean_speed_1e5_m_s": 4.63, "ballistic_conductance_1e15_S_m2": {"(001)": 0.501, "(110)": 0.504, "(111)": 0.489}}, "HSE06": {"rho_lambda_1e-16_ohm_m2": 15.0, "mean_speed_1e5_m_s": 5.72, "ballistic_conductance_1e15_S_m2": {"(001)": 0.498, "(110)": 0.501, "(111)": 0.484}}, "r²SCAN with spin–orbit coupling": {"rho_lambda_1e-16_ohm_m2": 15.7, "mean_speed_1e5_m_s": 4.27, "ballistic_conductance_1e15_S_m2": {"(001)": 0.48, "(110)": 0.479, "(111)": 0.466}}}, "at_0_K": {"Hall_coefficient_1e-10_m3_C": {"r²SCAN": {"equal_mean_free_paths": 1.75, "equal_relaxation_times": 0.46}}, "largest_change_of_a_component_with_finer_meshes_and_sheets_in_r²SCAN": {"equal_mean_free_paths": {"1e-10_m3_C": 0.001, "percent_of_the_largest_component": 0.1}, "equal_relaxation_times": {"1e-10_m3_C": 0.001, "percent_of_the_largest_component": 0.1}}}, "copper_calculated_likewise": {"Hall_coefficient_at_295_K_1e-10_m3_C": {"with_the_phonons'_scattering": {"r²SCAN": -0.399, "PBEsol": -0.389, "RPBE": -0.477}, "equal_mean_free_paths": {"r²SCAN": -0.357, "PBEsol": -0.358, "LAK": -0.35, "HSE06": -0.375}, "equal_relaxation_times": {"r²SCAN": -0.452, "PBEsol": -0.453, "LAK": -0.444, "HSE06": -0.472}}, "transverse_magnetoresistance_at_100_T_nm_percent": {"r²SCAN": 0.027, "PBEsol": 0.027, "LAK": 0.027, "HSE06": 0.028}}, "structure_in_r²SCAN": {"conventional_cell": {"lengths_A": [7.415, 7.415, 7.415], "angles_deg": [90.0, 90.0, 90.0]}, "primitive_vectors_A": [[0.0, 3.7075, 3.7075], [3.7075, 0.0, 3.7075], [3.7075, 3.7075, 0.0]], "fractional_sites": [["Lu", 0.75, 0.75, 0.75], ["Lu", 0.5, 0.5, 0.5], ["Rh", 0.125, 0.125, 0.125], ["Rh", 0.125, 0.125, 0.625], ["Rh", 0.125, 0.625, 0.125], ["Rh", 0.625, 0.125, 0.125]]}, "notes_on_the_results": {"doubts": ["In HSE06 the program warned of a possible lower state, with a gap or unpaired spins, though true metals can get that warning too. None was searched for.", "In r²SCAN its bands' parts of the mean Hall coefficient for equal paths nearly cancel, so unequal scattering could change even its sign."]}, "run_times": ["r²SCAN relaxation of the crystal, with a search for lower electronic states, in our DFT code (6 atoms): 67 s on 32 vCPUs (Intel Xeon).", "r²SCAN Fermi sheets at 295 K, with their orbits in a magnetic field, in our DFT code, in which at least one calculation stopped for want of memory: 54 s on 16 vCPUs (AMD EPYC 9755).", "r²SCAN Fermi sheets at 295 K, with their orbits in a magnetic field, in our DFT code (6 atoms): 53 s on 16 vCPUs (AMD EPYC).", "r²SCAN Fermi sheets at 0 K, with their orbits in a magnetic field, in our DFT code, 2 runs (6 atoms): 14 to 30 s each on 16 vCPUs (AMD EPYC).", "PBEsol Fermi sheets at 295 K, with their orbits in a magnetic field, in our DFT code, in which at least one calculation stopped for want of memory: 34 s on 16 vCPUs (AMD EPYC 9755).", "PBEsol Fermi sheets at 295 K, with their orbits in a magnetic field, in our DFT code (6 atoms): 62 s on 16 vCPUs (Intel Xeon).", "LAK Fermi sheets at 295 K, with their orbits in a magnetic field, in our DFT code, in which at least one calculation stopped for want of memory: 58 s on 16 vCPUs (Intel Xeon).", "LAK Fermi sheets at 295 K, with their orbits in a magnetic field, in our DFT code (6 atoms): 42 s on 16 vCPUs (AMD EPYC).", "HSE06 Fermi sheets at 295 K, with their orbits in a magnetic field, in our DFT code, in which at least one calculation stopped for want of memory: 83 s on 16 vCPUs (AMD EPYC).", "HSE06 Fermi sheets at 295 K, with their orbits in a magnetic field, in our DFT code (6 atoms): 57 s on 16 vCPUs (AMD EPYC).", "r²SCAN with spin–orbit coupling Fermi sheets at 295 K, with their orbits in a magnetic field, in our DFT code, in which at least one calculation stopped for want of memory: 77 s on 16 vCPUs (AMD EPYC).", "r²SCAN with spin–orbit coupling Fermi sheets at 295 K, with their orbits in a magnetic field, in our DFT code (6 atoms): 56 s on 16 vCPUs (Intel Xeon).", "r²SCAN Fermi sheets at 295 K, for the sum over their triangles, in our DFT code (6 atoms): 46 s on 16 vCPUs (AMD EPYC).", "PBEsol Fermi sheets at 295 K, for the sum over their triangles, in our DFT code (6 atoms): 98 s on 16 vCPUs (Intel Xeon).", "LAK Fermi sheets at 295 K, for the sum over their triangles, in our DFT code, 2 runs (6 atoms): 57 to 200 s each on 16 vCPUs (AMD EPYC, Intel Xeon).", "HSE06 Fermi sheets at 295 K, for the sum over their triangles, in our DFT code, 2 runs (6 atoms): 145 to 351 s each on 16 vCPUs (AMD EPYC, Intel Xeon).", "r²SCAN with spin–orbit coupling Fermi sheets at 295 K, for the sum over their triangles, in our DFT code, in which at least one calculation stopped for want of memory: 57 s on 16 vCPUs (Intel Xeon).", "r²SCAN with spin–orbit coupling Fermi sheets at 295 K, for the sum over their triangles, in our DFT code (6 atoms): 37 s on 32 vCPUs (AMD EPYC)."]}